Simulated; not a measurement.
{"material": "amorphous Mg₀.₆Sr₀.₄O₁ on 4H-SiC", "family": "amorphous insulators on GaN and silicon carbide", "design": {"channel": "4H-SiC", "host": "Mg", "guest": "Sr", "share": 0.4, "nitrogen": 0}, "what": "one periodic stack of amorphous Mg₀.₆Sr₀.₄O₁ and 4H-SiC(0001), with two interfaces", "formula": "Mg33Sr22C120H24O67Si120", "method": "Quenched from the melt with the learned potential PET-MAD, and partly relaxed in r²SCAN with the channel's inner planes held. The barriers use this stack's line-up, HSE06 edges for the channel, and dielectric-dependent PBE0 edges for the vibrating glass. The channel is two mirrored halves, whose backs are capped with hydrogen and face each other across a gap.", "check_against_measurements": {"summary": "Barriers for holes were compared with 18 photoemission values from three groups, mostly of simple oxides on GaN. A change of insulator within one group's values was 0.63 eV off, against 1.03 eV for predicting no change, but among the metal oxides alone it was hardly better than predicting no change. Barriers for electrons failed the same check (1.6 eV off, no better than no change), and oxynitrides, the interface's own dipole and the other properties are unchecked.", "properties": {"barrier for holes": {"bar": "missed, with an error in a change of 0.63 eV, where 0.5 was allowed and predicting no change gives 1.03", "least_change_taken_as_resolved": "0.65 eV"}}, "failed": {"barrier for electrons": "an error in a change of 1.63 eV, against a bar of 0.50 and 1.60 for predicting no change"}}, "known_limit": "Against 12 measured cases on GaN and SiC, ten of this method's conduction edges were within about 0.8 eV, as often high as low. MgO's was about 3 eV too low, and that of an oxide of Al and Ti 1.5 eV too high. So a change in the barrier for electrons between insulators was no better than predicting none.", "caveats": ["By our own rule, a cell is partly crystallised if its cations' strongest Bragg peak is over half a perfect crystal's. Glassy ones have 0.15 to 0.4 of it, and some lie between.", "The hybrid's gaps of these glasses can miss those of real films by about 2 eV either way. Silica's is 9.9 eV against a measured 8.9 (Afanas'ev and Stesmans, 2000), and MgO's barriers on GaN are 2.3 eV for holes and 0.1 for electrons, against a measured 1.2 and 2.8 (Supardan and colleagues, 2019)."], "why_null": "On GaN, this method put the conduction edge about 3 eV too low for MgO, and 1.5 eV too high for an oxide of Al and Ti, so it gives no barrier for electrons for insulators like those.", "quench_ps": 13.8, "partly_crystallised": false, "strongest_bragg_peak_of_the_cations": 0.164, "barriers_ev": {"electrons": null, "holes": 0.815}, "r2scan_gap_at_one_k_point_ev": 0.805, "largest_force_left_ev_angstrom": 0.162, "structure_from_learned_potential": {"lattice_angstrom": [[9.228, 5.328, 0.0], [-9.228, 5.328, 0.0], [0.0, 0.0, 49.022]], "sites_fractional": [["Si", 0.9932, 0.4998, 0.5614], ["Si", 0.1652, 0.8299, 0.5483], ["Si", 0.0076, 0.0049, 0.5592], ["Si", 0.1646, 0.3305, 0.5618], ["Si", 0.3349, 0.669, 0.5606], ["Si", 0.3332, 0.1691, 0.56], ["Si", 0.4975, 0.4977, 0.5611], ["Si", 0.6642, 0.8296, 0.5609], ["Si", 0.4969, 0.9932, 0.5603], ["Si", 0.6643, 0.3339, 0.5594], ["Si", 0.8318, 0.6658, 0.5613], ["Si", 0.8349, 0.1669, 0.55], ["C", 0.1637, 0.6612, 0.5462], ["C", 0.3335, 0.9997, 0.5463], ["C", 0.1684, 0.1692, 0.5461], ["C", 0.3306, 0.499, 0.5478], ["C", 0.5011, 0.8323, 0.5463], ["C", 0.4989, 0.3322, 0.5462], ["C", 0.6663, 0.6657, 0.5473], ["C", 0.8347, 0.9977, 0.5468], ["C", 0.6641, 0.1642, 0.5466], ["C", 0.8312, 0.5004, 0.5467], ["C", 0.9979, 0.8328, 0.546], ["C", 0.0012, 0.337, 0.5467], ["Si", 0.166, 0.6643, 0.507], ["Si", 0.3344, 0.0011, 0.507], ["Si", 0.1677, 0.1682, 0.5079], ["Si", 0.3334, 0.4997, 0.5088], ["Si", 0.5003, 0.8324, 0.5081], ["Si", 0.4997, 0.3342, 0.5081], ["Si", 0.6657, 0.6656, 0.5086], ["Si", 0.8333, 0.9987, 0.5072], ["Si", 0.6655, 0.1662, 0.5072], ["Si", 0.8324, 0.5003, 0.5082], ["Si", 0.9984, 0.833, 0.5069], ["Si", 0.0013, 0.3351, 0.5074], ["C", 0.1667, 0.5, 0.4949], ["C", 0.3333, 0.8333, 0.4949], ["C", 0.1667, 1.0, 0.4949], ["C", 0.3333, 0.3333, 0.4949], ["C", 0.5, 0.6667, 0.4949], ["C", 0.5, 0.1667, 0.4949], ["C", 0.6667, 0.5, 0.4949], ["C", 0.8333, 0.8333, 0.4949], ["C", 0.6667, 1.0, 0.4949], ["C", 0.8333, 0.3333, 0.4949], ["C", 0.0, 0.6667, 0.4949], ["C", 0.0, 0.1667, 0.4949], ["Si", 0.1667, 0.5, 0.4563], ["Si", 0.3333, 0.8333, 0.4563], ["Si", 0.1667, 1.0, 0.4563], ["Si", 0.3333, 0.3333, 0.4563], ["Si", 0.5, 0.6667, 0.4563], ["Si", 0.5, 0.1667, 0.4563], ["Si", 0.6667, 0.5, 0.4563], ["Si", 0.8333, 0.8333, 0.4563], ["Si", 0.6667, 1.0, 0.4563], ["Si", 0.8333, 0.3333, 0.4563], ["Si", 0.0, 0.6667, 0.4563], ["Si", 0.0, 0.1667, 0.4563], ["C", 0.1667, 0.6667, 0.4434], ["C", 0.3333, 0.0, 0.4434], ["C", 0.1667, 0.1667, 0.4434], ["C", 0.3333, 0.5, 0.4434], ["C", 0.5, 0.8333, 0.4434], ["C", 0.5, 0.3333, 0.4434], ["C", 0.6667, 0.6667, 0.4434], ["C", 0.8333, 0.0, 0.4434], ["C", 0.6667, 0.1667, 0.4434], ["C", 0.8333, 0.5, 0.4434], ["C", 0.0, 0.8333, 0.4434], ["C", 0.0, 0.3333, 0.4434], ["Si", 0.1667, 0.6667, 0.4049], ["Si", 0.3333, 0.0, 0.4049], ["Si", 0.1667, 0.1667, 0.4049], ["Si", 0.3333, 0.5, 0.4049], ["Si", 0.5, 0.8333, 0.4049], ["Si", 0.5, 0.3333, 0.4049], ["Si", 0.6667, 0.6667, 0.4049], ["Si", 0.8333, 0.0, 0.4049], ["Si", 0.6667, 0.1667, 0.4049], ["Si", 0.8333, 0.5, 0.4049], ["Si", 0.0, 0.8333, 0.4049], ["Si", 0.0, 0.3333, 0.4049], ["C", 1.0, 0.5, 0.3922], ["C", 0.1667, 0.8333, 0.3922], ["C", 0.0, 0.0, 0.3922], ["C", 0.1667, 0.3333, 0.3922], ["C", 0.3333, 0.6667, 0.3922], ["C", 0.3333, 0.1667, 0.3922], ["C", 0.5, 0.5, 0.3922], ["C", 0.6667, 0.8333, 0.3922], ["C", 0.5, 1.0, 0.3922], ["C", 0.6667, 0.3333, 0.3922], ["C", 0.8333, 0.6667, 0.3922], ["C", 0.8333, 0.1667, 0.3922], ["Si", 1.0, 0.5, 0.3536], ["Si", 0.1667, 0.8333, 0.3536], ["Si", 0.0, 0.0, 0.3536], ["Si", 0.1667, 0.3333, 0.3536], ["Si", 0.3333, 0.6667, 0.3536], ["Si", 0.3333, 0.1667, 0.3536], ["Si", 0.5, 0.5, 0.3536], ["Si", 0.6667, 0.8333, 0.3536], ["Si", 0.5, 1.0, 0.3536], ["Si", 0.6667, 0.3333, 0.3536], ["Si", 0.8333, 0.6667, 0.3536], ["Si", 0.8333, 0.1667, 0.3536], ["C", 0.1667, 0.6667, 0.3407], ["C", 0.3333, 0.0, 0.3407], ["C", 0.1667, 0.1667, 0.3407], ["C", 0.3333, 0.5, 0.3407], ["C", 0.5, 0.8333, 0.3407], ["C", 0.5, 0.3333, 0.3407], ["C", 0.6667, 0.6667, 0.3407], ["C", 0.8333, 0.0, 0.3407], ["C", 0.6667, 0.1667, 0.3407], ["C", 0.8333, 0.5, 0.3407], ["C", 0.0, 0.8333, 0.3407], ["C", 0.0, 0.3333, 0.3407], ["H", 0.1667, 0.6667, 0.3189], ["H", 0.3333, 0.0, 0.3189], ["H", 0.1667, 0.1667, 0.3189], ["H", 0.3333, 0.5, 0.3189], ["H", 0.5, 0.8333, 0.3189], ["H", 0.5, 0.3333, 0.3189], ["H", 0.6667, 0.6667, 0.3189], ["H", 0.8333, 0.0, 0.3189], ["H", 0.6667, 0.1667, 0.3189], ["H", 0.8333, 0.5, 0.3189], ["H", 0.0, 0.8333, 0.3189], ["H", 0.0, 0.3333, 0.3189], ["Si", 0.0027, 0.5067, 0.9986], ["Si", 0.1694, 0.8364, 0.9989], ["Si", 0.9997, 0.0008, 0.0007], ["Si", 0.1716, 0.3404, 1.0], ["Si", 0.3343, 0.6695, 0.9986], ["Si", 0.3351, 0.1682, 0.0011], ["Si", 0.5042, 0.502, 0.0016], ["Si", 0.6663, 0.8344, 0.0021], ["Si", 0.5074, 0.0058, 0.9992], ["Si", 0.6722, 0.3392, 0.9983], ["Si", 0.8342, 0.6752, 0.998], ["Si", 0.8325, 0.1661, 0.9979], ["C", 0.1697, 0.6704, 0.0124], ["C", 0.3363, 0.0022, 0.0127], ["C", 0.1679, 0.1701, 0.0127], ["C", 0.3364, 0.5047, 0.0131], ["C", 0.4997, 0.8353, 0.0126], ["C", 0.5026, 0.3338, 0.0132], ["C", 0.6688, 0.669, 0.0137], ["C", 0.8343, 0.0024, 0.0133], ["C", 0.6711, 0.1721, 0.0124], ["C", 0.8357, 0.507, 0.0117], ["C", 0.0025, 0.8358, 0.0126], ["C", 0.0014, 0.3361, 0.0115], ["Si", 0.1671, 0.6672, 0.0509], ["Si", 0.3339, 0.0001, 0.0511], ["Si", 0.1667, 0.1673, 0.0514], ["Si", 0.3334, 0.501, 0.0514], ["Si", 0.4998, 0.8335, 0.0512], ["Si", 0.5008, 0.333, 0.0514], ["Si", 0.6675, 0.6673, 0.0517], ["Si", 0.833, 0.0003, 0.0515], ["Si", 0.6677, 0.1681, 0.0508], ["Si", 0.8338, 0.5014, 0.0505], ["Si", 0.0004, 0.833, 0.051], ["Si", 0.9997, 0.3337, 0.0505], ["C", 0.1667, 0.5, 0.0641], ["C", 0.3333, 0.8333, 0.0641], ["C", 0.1667, 1.0, 0.0641], ["C", 0.3333, 0.3333, 0.0641], ["C", 0.5, 0.6667, 0.0641], ["C", 0.5, 0.1667, 0.0641], ["C", 0.6667, 0.5, 0.0641], ["C", 0.8333, 0.8333, 0.0641], ["C", 0.6667, 1.0, 0.0641], ["C", 0.8333, 0.3333, 0.0641], ["C", 0.0, 0.6667, 0.0641], ["C", 0.0, 0.1667, 0.0641], ["Si", 0.1667, 0.5, 0.1027], ["Si", 0.3333, 0.8333, 0.1027], ["Si", 0.1667, 1.0, 0.1027], ["Si", 0.3333, 0.3333, 0.1027], ["Si", 0.5, 0.6667, 0.1027], ["Si", 0.5, 0.1667, 0.1027], ["Si", 0.6667, 0.5, 0.1027], ["Si", 0.8333, 0.8333, 0.1027], ["Si", 0.6667, 1.0, 0.1027], ["Si", 0.8333, 0.3333, 0.1027], ["Si", 0.0, 0.6667, 0.1027], ["Si", 0.0, 0.1667, 0.1027], ["C", 0.1667, 0.6667, 0.1156], ["C", 0.3333, 0.0, 0.1156], ["C", 0.1667, 0.1667, 0.1156], ["C", 0.3333, 0.5, 0.1156], ["C", 0.5, 0.8333, 0.1156], ["C", 0.5, 0.3333, 0.1156], ["C", 0.6667, 0.6667, 0.1156], ["C", 0.8333, 0.0, 0.1156], ["C", 0.6667, 0.1667, 0.1156], ["C", 0.8333, 0.5, 0.1156], ["C", 0.0, 0.8333, 0.1156], ["C", 0.0, 0.3333, 0.1156], ["Si", 0.1667, 0.6667, 0.1541], ["Si", 0.3333, 0.0, 0.1541], ["Si", 0.1667, 0.1667, 0.1541], ["Si", 0.3333, 0.5, 0.1541], ["Si", 0.5, 0.8333, 0.1541], ["Si", 0.5, 0.3333, 0.1541], ["Si", 0.6667, 0.6667, 0.1541], ["Si", 0.8333, 0.0, 0.1541], ["Si", 0.6667, 0.1667, 0.1541], ["Si", 0.8333, 0.5, 0.1541], ["Si", 0.0, 0.8333, 0.1541], ["Si", 0.0, 0.3333, 0.1541], ["C", 1.0, 0.5, 0.1668], ["C", 0.1667, 0.8333, 0.1668], ["C", 0.0, 0.0, 0.1668], ["C", 0.1667, 0.3333, 0.1668], ["C", 0.3333, 0.6667, 0.1668], ["C", 0.3333, 0.1667, 0.1668], ["C", 0.5, 0.5, 0.1668], ["C", 0.6667, 0.8333, 0.1668], ["C", 0.5, 1.0, 0.1668], ["C", 0.6667, 0.3333, 0.1668], ["C", 0.8333, 0.6667, 0.1668], ["C", 0.8333, 0.1667, 0.1668], ["Si", 1.0, 0.5, 0.2054], ["Si", 0.1667, 0.8333, 0.2054], ["Si", 0.0, 0.0, 0.2054], ["Si", 0.1667, 0.3333, 0.2054], ["Si", 0.3333, 0.6667, 0.2054], ["Si", 0.3333, 0.1667, 0.2054], ["Si", 0.5, 0.5, 0.2054], ["Si", 0.6667, 0.8333, 0.2054], ["Si", 0.5, 1.0, 0.2054], ["Si", 0.6667, 0.3333, 0.2054], ["Si", 0.8333, 0.6667, 0.2054], ["Si", 0.8333, 0.1667, 0.2054], ["C", 0.1667, 0.6667, 0.2183], ["C", 0.3333, 0.0, 0.2183], ["C", 0.1667, 0.1667, 0.2183], ["C", 0.3333, 0.5, 0.2183], ["C", 0.5, 0.8333, 0.2183], ["C", 0.5, 0.3333, 0.2183], ["C", 0.6667, 0.6667, 0.2183], ["C", 0.8333, 0.0, 0.2183], ["C", 0.6667, 0.1667, 0.2183], ["C", 0.8333, 0.5, 0.2183], ["C", 0.0, 0.8333, 0.2183], ["C", 0.0, 0.3333, 0.2183], ["H", 0.1667, 0.6667, 0.2401], ["H", 0.3333, 0.0, 0.2401], ["H", 0.1667, 0.1667, 0.2401], ["H", 0.3333, 0.5, 0.2401], ["H", 0.5, 0.8333, 0.2401], ["H", 0.5, 0.3333, 0.2401], ["H", 0.6667, 0.6667, 0.2401], ["H", 0.8333, 0.0, 0.2401], ["H", 0.6667, 0.1667, 0.2401], ["H", 0.8333, 0.5, 0.2401], ["H", 0.0, 0.8333, 0.2401], ["H", 0.0, 0.3333, 0.2401], ["O", 0.4382, 0.4561, 0.9163], ["O", 0.985, 0.5014, 0.5941], ["Mg", 0.2879, 0.0116, 0.6623], ["O", 0.0574, 0.5443, 0.8461], ["O", 0.4382, 0.2008, 0.6506], ["Sr", 0.7541, 0.248, 0.842], ["Mg", 0.9808, 0.8171, 0.7869], ["Sr", 0.2359, 0.0332, 0.8979], ["O", 0.8093, 0.3487, 0.6462], ["O", 0.6252, 0.0213, 0.7565], ["Mg", 0.3713, 0.5194, 0.9485], ["O", 0.8469, 0.8886, 0.7869], ["O", 0.8617, 0.2601, 0.8907], ["O", 0.077, 0.5648, 0.9122], ["Mg", 0.8006, 0.4847, 0.6174], ["Mg", 0.272, 0.3358, 0.8944], ["Mg", 0.2758, 0.5757, 0.8402], ["Mg", 0.7269, 0.0997, 0.7212], ["Sr", 0.1139, 0.4523, 0.7418], ["O", 0.3321, 0.1613, 0.5926], ["O", 0.3314, 0.6901, 0.5927], ["O", 0.9031, 0.6427, 0.8075], ["O", 0.6722, 0.3509, 0.9653], ["O", 0.3292, 0.1658, 0.9669], ["O", 0.4736, 0.6908, 0.6462], ["O", 0.5341, 0.036, 0.8647], ["Mg", 0.6868, 0.8953, 0.6583], ["O", 0.3316, 0.6613, 0.9651], ["Sr", 0.9665, 0.7076, 0.8566], ["O", 0.3277, 0.0003, 0.6999], ["Sr", 0.6974, 0.7453, 0.7269], ["O", 0.5401, 0.49, 0.7085], ["Sr", 0.1817, 0.5213, 0.6264], ["Sr", 0.9121, 0.0668, 0.8825], ["Mg", 0.4957, 0.3102, 0.6154], ["O", 0.827, 0.1522, 0.9653], ["Sr", 0.9299, 0.2354, 0.6741], ["O", 0.3633, 0.2455, 0.8679], ["O", 0.7725, 0.7756, 0.6468], ["Sr", 0.1276, 0.831, 0.7241], ["O", 0.5919, 0.0072, 0.6477], ["Mg", 0.4986, 0.3353, 0.948], ["O", 0.1066, 0.1783, 0.818], ["Sr", 0.673, 0.2539, 0.7741], ["Mg", 0.3521, 0.8477, 0.8781], ["Mg", 0.5374, 0.3564, 0.8917], ["O", 0.9023, 0.749, 0.7013], ["Sr", 0.4121, 0.8214, 0.6881], ["O", 0.6551, 0.2219, 0.7003], ["O", 0.2594, 0.3708, 0.766], ["Mg", 0.4544, 0.4257, 0.7452], ["O", 0.7527, 0.0445, 0.8237], ["O", 0.0188, 0.0018, 0.5918], ["Sr", 0.6251, 0.0685, 0.9182], ["Mg", 0.1561, 0.1626, 0.9518], ["O", 0.2554, 0.7023, 0.7283], ["Sr", 0.6664, 0.6499, 0.8112], ["O", 0.121, 0.1727, 0.9141], ["Mg", 0.558, 0.8984, 0.8377], ["O", 0.6738, 0.8353, 0.5939], ["O", 0.9183, 0.345, 0.793], ["O", 0.5143, 0.7918, 0.8021], ["Sr", 0.29, 0.1608, 0.7848], ["Mg", 0.94, 0.8637, 0.6687], ["Sr", 0.7474, 0.4958, 0.684], ["Mg", 0.0179, 0.5425, 0.8074], ["Mg", 0.2015, 0.7034, 0.9404], ["O", 0.4938, 0.993, 0.5928], ["O", 0.4685, 0.2517, 0.7502], ["O", 0.8472, 0.6783, 0.5943], ["O", 0.5052, 0.1792, 0.8125], ["O", 0.8272, 0.6995, 0.9653], ["O", 0.1411, 0.3146, 0.5942], ["Sr", 0.4072, 0.4186, 0.6675], ["Mg", 0.043, 0.4472, 0.8794], ["O", 0.3961, 0.4899, 0.8235], ["O", 0.7423, 0.8992, 0.916], ["O", 0.478, 0.1994, 0.9191], ["O", 0.2067, 0.5701, 0.7954], ["O", 0.9953, 0.0022, 0.9675], ["Sr", 0.7482, 0.1513, 0.6121], ["Mg", 0.8062, 0.8723, 0.9511], ["O", 0.5091, 0.4985, 0.9689], ["O", 0.2753, 0.8283, 0.6448], ["O", 0.1862, 0.3933, 0.8673], ["O", 0.664, 0.3268, 0.5923], ["Mg", 0.4032, 0.0915, 0.8458], ["O", 0.1636, 0.3277, 0.6535], ["Mg", 0.2695, 0.3117, 0.8412], ["O", 0.4964, 0.4886, 0.5938], ["Mg", 0.6043, 0.6374, 0.6239], ["O", 0.166, 0.9061, 0.7711], ["O", 0.6877, 0.9273, 0.6979], ["O", 0.3295, 0.8824, 0.9171], ["Mg", 0.8553, 0.8896, 0.6149], ["O", 0.4303, 0.7349, 0.8623], ["O", 0.8815, 0.0614, 0.6365], ["Mg", 0.3592, 0.0093, 0.9489], ["Mg", 0.4739, 0.175, 0.7159], ["Sr", 0.9934, 0.3287, 0.936], ["O", 0.1075, 0.9902, 0.6469], ["Sr", 0.8465, 0.5426, 0.9317], ["Mg", 0.095, 0.1631, 0.6271], ["Sr", 0.183, 0.9037, 0.609], ["O", 0.8459, 0.8574, 0.8519], ["O", 0.1895, 0.3472, 0.9662], ["O", 0.1811, 0.8433, 0.9657], ["Mg", 0.4464, 0.8418, 0.6237], ["Mg", 0.3896, 0.5686, 0.7878], ["Mg", 0.9117, 0.004, 0.8213], ["Sr", 0.6173, 0.694, 0.8859], ["Mg", 0.6948, 0.9485, 0.7861], ["O", 0.5136, 0.0068, 0.9666], ["Mg", 0.1002, 0.3337, 0.796], ["Mg", 0.6084, 0.187, 0.6617], ["O", 0.9267, 0.2562, 0.7213], ["Sr", 0.3613, 0.8385, 0.7713], ["O", 0.725, 0.5304, 0.8868], ["O", 0.5625, 0.6003, 0.7665], ["O", 0.0104, 0.5197, 0.9658], ["O", 0.2259, 0.9107, 0.8584], ["O", 0.6334, 0.4807, 0.6388]]}, "structure_after_r2scan": {"lattice_angstrom": [[9.228, 5.328, 0.0], [-9.228, 5.328, 0.0], [0.0, 0.0, 49.022]], "sites_fractional": [["Si", 0.9903, 0.4978, 0.5615], ["Si", 0.1636, 0.8301, 0.5497], ["Si", 0.0063, 0.0053, 0.5593], ["Si", 0.1634, 0.3307, 0.562], ["Si", 0.3328, 0.669, 0.5608], ["Si", 0.3313, 0.1701, 0.5592], ["Si", 0.4958, 0.4985, 0.5608], ["Si", 0.6629, 0.8285, 0.5613], ["Si", 0.4946, 0.9926, 0.5603], ["Si", 0.6625, 0.3347, 0.5593], ["Si", 0.8307, 0.6654, 0.5614], ["Si", 0.8336, 0.1665, 0.5505], ["C", 0.1616, 0.6615, 0.5465], ["C", 0.3318, 0.9995, 0.546], ["C", 0.1663, 0.1694, 0.5458], ["C", 0.3289, 0.4996, 0.5477], ["C", 0.4998, 0.8319, 0.5466], ["C", 0.4977, 0.3331, 0.5459], ["C", 0.6653, 0.6656, 0.5472], ["C", 0.8328, 0.9976, 0.5469], ["C", 0.663, 0.1644, 0.5468], ["C", 0.8298, 0.5001, 0.5466], ["C", 0.9968, 0.8329, 0.5461], ["C", 0.9994, 0.336, 0.5467], ["Si", 0.1655, 0.6645, 0.5073], ["Si", 0.3337, 0.0004, 0.5071], ["Si", 0.1673, 0.1683, 0.508], ["Si", 0.3331, 0.4997, 0.509], ["Si", 0.5001, 0.832, 0.5084], ["Si", 0.4996, 0.3346, 0.508], ["Si", 0.6654, 0.6653, 0.5088], ["Si", 0.8331, 0.9988, 0.5074], ["Si", 0.6655, 0.1661, 0.5073], ["Si", 0.8321, 0.5003, 0.5084], ["Si", 0.9985, 0.833, 0.5071], ["Si", 0.0009, 0.3348, 0.5075], ["C", 0.1667, 0.5, 0.4949], ["C", 0.3333, 0.8333, 0.4949], ["C", 0.1667, 1.0, 0.4949], ["C", 0.3333, 0.3333, 0.4949], ["C", 0.5, 0.6667, 0.4949], ["C", 0.5, 0.1667, 0.4949], ["C", 0.6667, 0.5, 0.4949], ["C", 0.8333, 0.8333, 0.4949], ["C", 0.6667, 1.0, 0.4949], ["C", 0.8333, 0.3333, 0.4949], ["C", 0.0, 0.6667, 0.4949], ["C", 0.0, 0.1667, 0.4949], ["Si", 0.1667, 0.5, 0.4563], ["Si", 0.3333, 0.8333, 0.4563], ["Si", 0.1667, 1.0, 0.4563], ["Si", 0.3333, 0.3333, 0.4563], ["Si", 0.5, 0.6667, 0.4563], ["Si", 0.5, 0.1667, 0.4563], ["Si", 0.6667, 0.5, 0.4563], ["Si", 0.8333, 0.8333, 0.4563], ["Si", 0.6667, 1.0, 0.4563], ["Si", 0.8333, 0.3333, 0.4563], ["Si", 0.0, 0.6667, 0.4563], ["Si", 0.0, 0.1667, 0.4563], ["C", 0.1667, 0.6667, 0.4434], ["C", 0.3333, 0.0, 0.4434], ["C", 0.1667, 0.1667, 0.4434], ["C", 0.3333, 0.5, 0.4434], ["C", 0.5, 0.8333, 0.4434], ["C", 0.5, 0.3333, 0.4434], ["C", 0.6667, 0.6667, 0.4434], ["C", 0.8333, 0.0, 0.4434], ["C", 0.6667, 0.1667, 0.4434], ["C", 0.8333, 0.5, 0.4434], ["C", 0.0, 0.8333, 0.4434], ["C", 0.0, 0.3333, 0.4434], ["Si", 0.1667, 0.6667, 0.4049], ["Si", 0.3333, 0.0, 0.4049], ["Si", 0.1667, 0.1667, 0.4049], ["Si", 0.3333, 0.5, 0.4049], ["Si", 0.5, 0.8333, 0.4049], ["Si", 0.5, 0.3333, 0.4049], ["Si", 0.6667, 0.6667, 0.4049], ["Si", 0.8333, 0.0, 0.4049], ["Si", 0.6667, 0.1667, 0.4049], ["Si", 0.8333, 0.5, 0.4049], ["Si", 0.0, 0.8333, 0.4049], ["Si", 0.0, 0.3333, 0.4049], ["C", 1.0, 0.5, 0.3922], ["C", 0.1667, 0.8333, 0.3922], ["C", 0.0, 0.0, 0.3922], ["C", 0.1667, 0.3333, 0.3922], ["C", 0.3333, 0.6667, 0.3922], ["C", 0.3333, 0.1667, 0.3922], ["C", 0.5, 0.5, 0.3922], ["C", 0.6667, 0.8333, 0.3922], ["C", 0.5, 1.0, 0.3922], ["C", 0.6667, 0.3333, 0.3922], ["C", 0.8333, 0.6667, 0.3922], ["C", 0.8333, 0.1667, 0.3922], ["Si", 1.0, 0.5, 0.3536], ["Si", 0.1667, 0.8333, 0.3536], ["Si", 0.0, 0.0, 0.3536], ["Si", 0.1667, 0.3333, 0.3536], ["Si", 0.3333, 0.6667, 0.3536], ["Si", 0.3333, 0.1667, 0.3536], ["Si", 0.5, 0.5, 0.3536], ["Si", 0.6667, 0.8333, 0.3536], ["Si", 0.5, 1.0, 0.3536], ["Si", 0.6667, 0.3333, 0.3536], ["Si", 0.8333, 0.6667, 0.3536], ["Si", 0.8333, 0.1667, 0.3536], ["C", 0.1667, 0.6667, 0.3407], ["C", 0.3333, 0.0, 0.3407], ["C", 0.1667, 0.1667, 0.3407], ["C", 0.3333, 0.5, 0.3407], ["C", 0.5, 0.8333, 0.3407], ["C", 0.5, 0.3333, 0.3407], ["C", 0.6667, 0.6667, 0.3407], ["C", 0.8333, 0.0, 0.3407], ["C", 0.6667, 0.1667, 0.3407], ["C", 0.8333, 0.5, 0.3407], ["C", 0.0, 0.8333, 0.3407], ["C", 0.0, 0.3333, 0.3407], ["H", 0.1667, 0.6667, 0.3189], ["H", 0.3333, 0.0, 0.3189], ["H", 0.1667, 0.1667, 0.3189], ["H", 0.3333, 0.5, 0.3189], ["H", 0.5, 0.8333, 0.3189], ["H", 0.5, 0.3333, 0.3189], ["H", 0.6667, 0.6667, 0.3189], ["H", 0.8333, 0.0, 0.3189], ["H", 0.6667, 0.1667, 0.3189], ["H", 0.8333, 0.5, 0.3189], ["H", 0.0, 0.8333, 0.3189], ["H", 0.0, 0.3333, 0.3189], ["Si", 0.0031, 0.5032, 0.9984], ["Si", 0.17, 0.834, 0.9987], ["Si", 0.0014, 0.9982, 0.0011], ["Si", 0.1706, 0.3358, 0.9998], ["Si", 0.333, 0.6639, 0.9985], ["Si", 0.3357, 0.1653, 0.0013], ["Si", 0.5017, 0.4975, 0.0011], ["Si", 0.666, 0.8327, 0.0081], ["Si", 0.5066, 0.0037, 0.9993], ["Si", 0.6706, 0.336, 0.9983], ["Si", 0.8365, 0.6717, 0.9981], ["Si", 0.8309, 0.165, 0.9979], ["C", 0.1698, 0.6678, 0.0122], ["C", 0.3364, 0.9994, 0.0128], ["C", 0.1678, 0.1673, 0.0129], ["C", 0.3357, 0.501, 0.013], ["C", 0.4988, 0.8323, 0.0126], ["C", 0.5025, 0.3321, 0.0132], ["C", 0.6686, 0.6664, 0.0132], ["C", 0.8342, 0.0001, 0.0131], ["C", 0.67, 0.1696, 0.0125], ["C", 0.8359, 0.504, 0.0115], ["C", 0.0027, 0.8332, 0.0126], ["C", 0.0009, 0.333, 0.0113], ["Si", 0.1669, 0.6665, 0.0506], ["Si", 0.3339, 1.0, 0.051], ["Si", 0.1671, 0.1668, 0.0513], ["Si", 0.3327, 0.4997, 0.0512], ["Si", 0.4985, 0.8329, 0.0519], ["Si", 0.5003, 0.3323, 0.0513], ["Si", 0.6672, 0.6659, 0.0522], ["Si", 0.8338, 0.0007, 0.0521], ["Si", 0.6674, 0.1682, 0.0507], ["Si", 0.8342, 0.5009, 0.0503], ["Si", 0.001, 0.8325, 0.051], ["Si", 0.9997, 0.3336, 0.0504], ["C", 0.1667, 0.5, 0.0641], ["C", 0.3333, 0.8333, 0.0641], ["C", 0.1667, 1.0, 0.0641], ["C", 0.3333, 0.3333, 0.0641], ["C", 0.5, 0.6667, 0.0641], ["C", 0.5, 0.1667, 0.0641], ["C", 0.6667, 0.5, 0.0641], ["C", 0.8333, 0.8333, 0.0641], ["C", 0.6667, 1.0, 0.0641], ["C", 0.8333, 0.3333, 0.0641], ["C", 0.0, 0.6667, 0.0641], ["C", 0.0, 0.1667, 0.0641], ["Si", 0.1667, 0.5, 0.1027], ["Si", 0.3333, 0.8333, 0.1027], ["Si", 0.1667, 1.0, 0.1027], ["Si", 0.3333, 0.3333, 0.1027], ["Si", 0.5, 0.6667, 0.1027], ["Si", 0.5, 0.1667, 0.1027], ["Si", 0.6667, 0.5, 0.1027], ["Si", 0.8333, 0.8333, 0.1027], ["Si", 0.6667, 1.0, 0.1027], ["Si", 0.8333, 0.3333, 0.1027], ["Si", 0.0, 0.6667, 0.1027], ["Si", 0.0, 0.1667, 0.1027], ["C", 0.1667, 0.6667, 0.1156], ["C", 0.3333, 0.0, 0.1156], ["C", 0.1667, 0.1667, 0.1156], ["C", 0.3333, 0.5, 0.1156], ["C", 0.5, 0.8333, 0.1156], ["C", 0.5, 0.3333, 0.1156], ["C", 0.6667, 0.6667, 0.1156], ["C", 0.8333, 0.0, 0.1156], ["C", 0.6667, 0.1667, 0.1156], ["C", 0.8333, 0.5, 0.1156], ["C", 0.0, 0.8333, 0.1156], ["C", 0.0, 0.3333, 0.1156], ["Si", 0.1667, 0.6667, 0.1541], ["Si", 0.3333, 0.0, 0.1541], ["Si", 0.1667, 0.1667, 0.1541], ["Si", 0.3333, 0.5, 0.1541], ["Si", 0.5, 0.8333, 0.1541], ["Si", 0.5, 0.3333, 0.1541], ["Si", 0.6667, 0.6667, 0.1541], ["Si", 0.8333, 0.0, 0.1541], ["Si", 0.6667, 0.1667, 0.1541], ["Si", 0.8333, 0.5, 0.1541], ["Si", 0.0, 0.8333, 0.1541], ["Si", 0.0, 0.3333, 0.1541], ["C", 1.0, 0.5, 0.1668], ["C", 0.1667, 0.8333, 0.1668], ["C", 0.0, 0.0, 0.1668], ["C", 0.1667, 0.3333, 0.1668], ["C", 0.3333, 0.6667, 0.1668], ["C", 0.3333, 0.1667, 0.1668], ["C", 0.5, 0.5, 0.1668], ["C", 0.6667, 0.8333, 0.1668], ["C", 0.5, 1.0, 0.1668], ["C", 0.6667, 0.3333, 0.1668], ["C", 0.8333, 0.6667, 0.1668], ["C", 0.8333, 0.1667, 0.1668], ["Si", 1.0, 0.5, 0.2054], ["Si", 0.1667, 0.8333, 0.2054], ["Si", 0.0, 0.0, 0.2054], ["Si", 0.1667, 0.3333, 0.2054], ["Si", 0.3333, 0.6667, 0.2054], ["Si", 0.3333, 0.1667, 0.2054], ["Si", 0.5, 0.5, 0.2054], ["Si", 0.6667, 0.8333, 0.2054], ["Si", 0.5, 1.0, 0.2054], ["Si", 0.6667, 0.3333, 0.2054], ["Si", 0.8333, 0.6667, 0.2054], ["Si", 0.8333, 0.1667, 0.2054], ["C", 0.1667, 0.6667, 0.2183], ["C", 0.3333, 0.0, 0.2183], ["C", 0.1667, 0.1667, 0.2183], ["C", 0.3333, 0.5, 0.2183], ["C", 0.5, 0.8333, 0.2183], ["C", 0.5, 0.3333, 0.2183], ["C", 0.6667, 0.6667, 0.2183], ["C", 0.8333, 0.0, 0.2183], ["C", 0.6667, 0.1667, 0.2183], ["C", 0.8333, 0.5, 0.2183], ["C", 0.0, 0.8333, 0.2183], ["C", 0.0, 0.3333, 0.2183], ["H", 0.1667, 0.6667, 0.2401], ["H", 0.3333, 0.0, 0.2401], ["H", 0.1667, 0.1667, 0.2401], ["H", 0.3333, 0.5, 0.2401], ["H", 0.5, 0.8333, 0.2401], ["H", 0.5, 0.3333, 0.2401], ["H", 0.6667, 0.6667, 0.2401], ["H", 0.8333, 0.0, 0.2401], ["H", 0.6667, 0.1667, 0.2401], ["H", 0.8333, 0.5, 0.2401], ["H", 0.0, 0.8333, 0.2401], ["H", 0.0, 0.3333, 0.2401], ["O", 0.4322, 0.4309, 0.9168], ["O", 0.9783, 0.493, 0.5942], ["Mg", 0.2598, 0.0102, 0.6645], ["O", 0.0841, 0.5287, 0.8447], ["O", 0.4156, 0.185, 0.648], ["Sr", 0.7515, 0.2106, 0.8404], ["Mg", 0.9782, 0.7772, 0.7878], ["Sr", 0.2221, 0.9968, 0.8964], ["O", 0.7935, 0.347, 0.6473], ["O", 0.6453, 0.9733, 0.7552], ["Mg", 0.3686, 0.5093, 0.9476], ["O", 0.8375, 0.8435, 0.7878], ["O", 0.8618, 0.2412, 0.8909], ["O", 0.0756, 0.5501, 0.911], ["Mg", 0.7936, 0.4858, 0.6174], ["Mg", 0.2709, 0.3044, 0.8945], ["Mg", 0.2843, 0.5431, 0.8436], ["Mg", 0.7313, 0.0821, 0.7205], ["Sr", 0.141, 0.4458, 0.7372], ["O", 0.3296, 0.1644, 0.5916], ["O", 0.3254, 0.6885, 0.5929], ["O", 0.8967, 0.5992, 0.8076], ["O", 0.6692, 0.345, 0.9653], ["O", 0.3314, 0.1608, 0.9674], ["O", 0.4669, 0.693, 0.6462], ["O", 0.5329, 0.0025, 0.8664], ["Mg", 0.68, 0.8927, 0.6562], ["O", 0.3335, 0.6544, 0.9651], ["Sr", 0.9715, 0.6726, 0.8562], ["O", 0.3042, 0.007, 0.7018], ["Sr", 0.7205, 0.7787, 0.7349], ["O", 0.5049, 0.3943, 0.7065], ["Sr", 0.1762, 0.5228, 0.6273], ["Sr", 0.9105, 0.0468, 0.8813], ["Mg", 0.4877, 0.3093, 0.6144], ["O", 0.8236, 0.146, 0.9655], ["Sr", 0.9077, 0.2274, 0.6748], ["O", 0.3599, 0.2127, 0.8673], ["O", 0.7634, 0.767, 0.6478], ["Sr", 0.1185, 0.8125, 0.7241], ["O", 0.5857, 0.005, 0.6469], ["Mg", 0.4959, 0.3264, 0.947], ["O", 0.1037, 0.1376, 0.8166], ["Sr", 0.6887, 0.2201, 0.7717], ["Mg", 0.3487, 0.8134, 0.8796], ["Mg", 0.5347, 0.3198, 0.8908], ["O", 0.8868, 0.7453, 0.7047], ["Sr", 0.4132, 0.8497, 0.6877], ["O", 0.6228, 0.1575, 0.6993], ["O", 0.2554, 0.3318, 0.7647], ["Mg", 0.453, 0.3941, 0.7454], ["O", 0.7514, 0.9964, 0.8275], ["O", 0.0167, 0.0011, 0.5919], ["Sr", 0.6201, 0.0422, 0.9178], ["Mg", 0.1606, 0.1543, 0.9516], ["O", 0.2662, 0.7002, 0.725], ["Sr", 0.6536, 0.5987, 0.8089], ["O", 0.116, 0.143, 0.9141], ["Mg", 0.5512, 0.8623, 0.8397], ["O", 0.6744, 0.832, 0.5942], ["O", 0.9104, 0.2965, 0.7988], ["O", 0.5005, 0.7555, 0.8043], ["Sr", 0.2981, 0.1284, 0.7848], ["Mg", 0.9083, 0.8811, 0.675], ["Sr", 0.7408, 0.5113, 0.6821], ["Mg", 0.0208, 0.5051, 0.8064], ["Mg", 0.1957, 0.6891, 0.9411], ["O", 0.4882, 0.9925, 0.5928], ["O", 0.4875, 0.2333, 0.7532], ["O", 0.8458, 0.6763, 0.5944], ["O", 0.5138, 0.1378, 0.8125], ["O", 0.828, 0.6921, 0.9651], ["O", 0.1395, 0.3162, 0.5944], ["Sr", 0.3894, 0.4011, 0.6665], ["Mg", 0.0439, 0.4236, 0.8786], ["O", 0.3824, 0.4531, 0.8222], ["O", 0.7443, 0.8791, 0.9159], ["O", 0.4694, 0.1746, 0.9199], ["O", 0.1923, 0.5405, 0.7852], ["O", 0.9954, 0.0005, 0.968], ["Sr", 0.742, 0.1533, 0.6119], ["Mg", 0.8312, 0.8613, 0.9479], ["O", 0.5093, 0.4953, 0.9685], ["O", 0.2679, 0.8322, 0.6462], ["O", 0.1801, 0.3566, 0.8678], ["O", 0.6591, 0.3279, 0.5922], ["Mg", 0.405, 0.0558, 0.8457], ["O", 0.1457, 0.3239, 0.6547], ["Mg", 0.2584, 0.2734, 0.8405], ["O", 0.4923, 0.4896, 0.5934], ["Mg", 0.5951, 0.6369, 0.624], ["O", 0.1621, 0.8736, 0.7716], ["O", 0.7567, 0.9469, 0.6945], ["O", 0.3268, 0.8616, 0.9176], ["Mg", 0.8605, 0.8828, 0.6165], ["O", 0.4342, 0.7012, 0.8656], ["O", 0.869, 0.0591, 0.6349], ["Mg", 0.3609, 0.0029, 0.9479], ["Mg", 0.4712, 0.1878, 0.7146], ["Sr", 0.9913, 0.3133, 0.9355], ["O", 0.0797, 0.9842, 0.6483], ["Sr", 0.8432, 0.5222, 0.9317], ["Mg", 0.0797, 0.1616, 0.6278], ["Sr", 0.1913, 0.9216, 0.6106], ["O", 0.8653, 0.8301, 0.8551], ["O", 0.1883, 0.3383, 0.9659], ["O", 0.1799, 0.8391, 0.9655], ["Mg", 0.4373, 0.8411, 0.6239], ["Mg", 0.375, 0.5346, 0.7867], ["Mg", 0.9134, 0.9612, 0.8226], ["Sr", 0.627, 0.6686, 0.8865], ["Mg", 0.6873, 0.909, 0.7898], ["O", 0.5113, 0.9971, 0.9668], ["Mg", 0.0892, 0.285, 0.7924], ["Mg", 0.5903, 0.1798, 0.6607], ["O", 0.9117, 0.2655, 0.7241], ["Sr", 0.3555, 0.8066, 0.7707], ["O", 0.7196, 0.4964, 0.8877], ["O", 0.5516, 0.5782, 0.7643], ["O", 0.0124, 0.5128, 0.9654], ["O", 0.2284, 0.8763, 0.8581], ["O", 0.6174, 0.4743, 0.6386]]}, "definitions": "The barrier for holes is the channel's valence edge less the insulator's, and that for electrons is the insulator's conduction edge less the channel's. By our own rule, the glass's valence edge passes over one filled level for every 20 anions, which in oxides usually puts it 0.2 to 0.7 eV under the highest, and with nitrogen can put it further. Its conduction edge passes over up to as many empty levels that are spread over fewer than ten atoms.", "run_times": ["r²SCAN and HSE06 on the channel's crystal (8 atoms): 8 s on 16 vCPUs (Intel Xeon).", "melt, quench and vibrations of the glass with PET-MAD, 6 runs (120 atoms): 2,006 to 2,578 s each on 4 vCPUs (AMD EPYC).", "r²SCAN relaxation of the glass in the DFT code, 6 runs (120 atoms): 99 to 518 s each on 16 vCPUs (AMD EPYC, Intel Xeon).", "levels of the glass in the DFT code, once with HSE06 and twice with dielectric-dependent PBE0, 6 runs (120 atoms): 334 to 900 s each on 16 vCPUs (AMD EPYC, Intel Xeon).", "melt and quench of the insulator on the channel with PET-MAD, 10 runs (290 atoms): 905 to 1,876 s each on 16 vCPUs (AMD EPYC, Intel Xeon).", "r²SCAN relaxation of the stack in the DFT code, 10 runs (386 atoms): 209 to 1,220 s each on 16 vCPUs (AMD EPYC, Intel Xeon)."]}